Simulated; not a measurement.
{"series": "HfO2 with 2 Sc on cation sites, 1 anion vacancy and n uncompensated anion vacancies, in a cell of 32 formula units, stress-free", "what_changes": "the number n", "about": "These values are gathered from the members' own records, and the series may have further members that aren't given here. A pair of members is compared in the methods that have both. The methods disagree on it if two put it in opposite orders, each by more than any stated margin, and it's otherwise too close to tell if one is within that margin. Signs are counted likewise. A percentage is null where the mean size is within the margin. Agreement between methods doesn't show that they're right.", "quantities": [{"quantity": "the monoclinic (P2₁/c) phase's energy over the polar phase's, in meV per formula unit", "methods_and_checks": ["DFT, from structures that the learned potential PET-MAD proposed. Each semilocal functional has its own relaxations, and any other method is a single point on those of r²SCAN+rVV10. The nearest checks against measurements follow, for r²SCAN+rVV10. The tetragonal phase's energy over the monoclinic's at 0 K, against the heats of that change in hot HfO2 and ZrO2: 28% too high on 2 values (mark 30%); the change is 98% off. This missed our marks. Whether the dopants with which one lab found a high remanent polarisation (Y, La, Sr, Ba, Nd, Sm and Er) favour polar over monoclinic HfO2, at 6.25%, more than those with a low one (Al, Ga, In, Mg, Co and Ni): 42 of 42 pairs go the right way. This met our marks. The order within either group wasn't tested. Which way HfO2's phases move with more Y, Sr, Ba, Mg or Ce, against experiment: 5 of 6 go the right way. This met our marks. The wrong one is Mg's."], "members": [{"member": "n = 0 (Hf30Sc2O63)", "r²SCAN+rVV10": -45.5, "r²SCAN": -62.1, "PBEsol": -60.6, "LDA": -49.7, "HSE06": -70.4}, {"member": "n = 1 (Hf30Sc2O62)", "r²SCAN+rVV10": -38.8, "r²SCAN": -55.4, "PBEsol": -54.3, "LDA": -43.3, "HSE06": -63.6}, {"member": "n = 2 (Hf30Sc2O61)", "r²SCAN+rVV10": -33.6, "r²SCAN": -49.3, "PBEsol": -47.6, "LDA": -37.6, "HSE06": -57.6}], "agreement": {"margin": 2.0, "all methods": {"on_each_member's_sign": {"agree": 3, "disagree": 0}, "on_each_pair's_order": {"agree": 3, "disagree": 0}}, "r²SCAN against r²SCAN+rVV10": {"on_each_member's_sign": {"agree": 3, "disagree": 0}, "on_each_pair's_order": {"agree": 3, "disagree": 0}, "mean_difference": -16.3, "mean_absolute_difference_as_percent_of_the_mean_size": 41.5, "mean_absolute_difference_in_changes_between_members_as_percent_of_their_mean_size": 7.6}, "PBEsol against r²SCAN+rVV10": {"on_each_member's_sign": {"agree": 3, "disagree": 0}, "on_each_pair's_order": {"agree": 3, "disagree": 0}, "mean_difference": -14.9, "mean_absolute_difference_as_percent_of_the_mean_size": 37.8, "mean_absolute_difference_in_changes_between_members_as_percent_of_their_mean_size": 12.6}, "LDA against r²SCAN+rVV10": {"on_each_member's_sign": {"agree": 3, "disagree": 0}, "on_each_pair's_order": {"agree": 3, "disagree": 0}, "mean_difference": -4.23, "mean_absolute_difference_as_percent_of_the_mean_size": 10.8, "mean_absolute_difference_in_changes_between_members_as_percent_of_their_mean_size": 4.2}, "HSE06 against r²SCAN+rVV10": {"on_each_member's_sign": {"agree": 3, "disagree": 0}, "on_each_pair's_order": {"agree": 3, "disagree": 0}, "mean_difference": -24.6, "mean_absolute_difference_as_percent_of_the_mean_size": 62.5, "mean_absolute_difference_in_changes_between_members_as_percent_of_their_mean_size": 7.6}}}, {"quantity": "the tetragonal (P4₂/nmc) phase's energy over the polar phase's, in meV per formula unit", "methods_and_checks": ["DFT, from structures that the learned potential PET-MAD proposed. Each semilocal functional has its own relaxations, and any other method is a single point on those of r²SCAN+rVV10. The nearest checks against measurements follow, for r²SCAN+rVV10. The tetragonal phase's energy over the monoclinic's at 0 K, against the heats of that change in hot HfO2 and ZrO2: 28% too high on 2 values (mark 30%); the change is 98% off. This missed our marks. Whether the dopants with which one lab found a high remanent polarisation (Y, La, Sr, Ba, Nd, Sm and Er) favour polar over monoclinic HfO2, at 6.25%, more than those with a low one (Al, Ga, In, Mg, Co and Ni): 42 of 42 pairs go the right way. This met our marks. The order within either group wasn't tested. Which way HfO2's phases move with more Y, Sr, Ba, Mg or Ce, against experiment: 5 of 6 go the right way. This met our marks. The wrong one is Mg's."], "members": [{"member": "n = 0 (Hf30Sc2O63)", "note": "Its own record lists a doubt. Of the Hf and Zr that could have eight bonds in the tetragonal cell, fewer keep them in r²SCAN (50%) than in r²SCAN+rVV10 (100%). So that cell has distorted there, and part of the difference between the functionals is one of structure.", "r²SCAN+rVV10": 56.8, "PBEsol": 53.5, "LDA": 43.5, "HSE06": 55.4}, {"member": "n = 1 (Hf30Sc2O62)", "note": "Its own record lists a doubt. The cell that is listed as tetragonal is so only on average. It has distorted with the cell's own period, and only 40% of the Hf and Zr that could have eight bonds keep them. An undistorted tetragonal phase would lie higher.", "r²SCAN+rVV10": 46.4, "r²SCAN": 46.2, "PBEsol": 41.9, "LDA": 38.0, "HSE06": 43.4}, {"member": "n = 2 (Hf30Sc2O61)", "note": "Its own record lists a doubt. The cell that is listed as tetragonal is so only on average. It has distorted with the cell's own period, and only 43% of the Hf and Zr that could have eight bonds keep them. An undistorted tetragonal phase would lie higher.", "r²SCAN+rVV10": 36.6, "r²SCAN": 37.8, "PBEsol": 33.7, "LDA": 28.2, "HSE06": 35.2}]}, {"quantity": "the polar phase's gap, in eV", "methods_and_checks": ["DFT, from structures that the learned potential PET-MAD proposed. Each semilocal functional has its own relaxations, and any other method is a single point on those of r²SCAN+rVV10. The gap counts a defect's level. The nearest checks against measurements follow. The HSE06 gap, against a film of Hf0.5Zr0.5O2: 6% too high on 1 value (mark 10%). This met our marks."], "members": [{"member": "n = 0 (Hf30Sc2O63)", "r²SCAN+rVV10": 3.9, "r²SCAN": 3.99, "PBEsol": 3.52, "LDA": 3.46, "HSE06": 5.06}, {"member": "n = 1 (Hf30Sc2O62)", "r²SCAN+rVV10": 1.74, "r²SCAN": 1.79, "PBEsol": 1.49, "LDA": 1.41, "HSE06": 2.4}, {"member": "n = 2 (Hf30Sc2O61)", "r²SCAN+rVV10": 1.52, "r²SCAN": 1.58, "PBEsol": 1.27, "LDA": 1.17, "HSE06": 2.13}], "agreement": {"margin": 0.03, "all methods": {"on_each_member's_sign": {"agree": 3, "disagree": 0}, "on_each_pair's_order": {"agree": 3, "disagree": 0}}, "r²SCAN against r²SCAN+rVV10": {"on_each_member's_sign": {"agree": 3, "disagree": 0}, "on_each_pair's_order": {"agree": 3, "disagree": 0}, "mean_difference": 0.0667, "mean_absolute_difference_as_percent_of_the_mean_size": 2.8, "mean_absolute_difference_in_changes_between_members_as_percent_of_their_mean_size": 1.7}, "PBEsol against r²SCAN+rVV10": {"on_each_member's_sign": {"agree": 3, "disagree": 0}, "on_each_pair's_order": {"agree": 3, "disagree": 0}, "mean_difference": -0.293, "mean_absolute_difference_as_percent_of_the_mean_size": 12.3, "mean_absolute_difference_in_changes_between_members_as_percent_of_their_mean_size": 5.5}, "LDA against r²SCAN+rVV10": {"on_each_member's_sign": {"agree": 3, "disagree": 0}, "on_each_pair's_order": {"agree": 3, "disagree": 0}, "mean_difference": -0.373, "mean_absolute_difference_as_percent_of_the_mean_size": 15.6, "mean_absolute_difference_in_changes_between_members_as_percent_of_their_mean_size": 4.6}, "HSE06 against r²SCAN+rVV10": {"on_each_member's_sign": {"agree": 3, "disagree": 0}, "on_each_pair's_order": {"agree": 3, "disagree": 0}, "mean_difference": 0.81, "mean_absolute_difference_as_percent_of_the_mean_size": 33.9, "mean_absolute_difference_in_changes_between_members_as_percent_of_their_mean_size": 23.1}}}, {"quantity": "the barrier to uniform reversal by the tetragonal structure, in meV per formula unit", "methods_and_checks": ["DFT, from structures that the learned potential PET-MAD proposed. Each semilocal functional has its own relaxations, and any other method is a single point on those of r²SCAN+rVV10. A barrier is its top over the starting state, so it leaves out the larger climb from any lower structure on the way. Barriers have no measured values. The nearest checks against measurements follow, for r²SCAN+rVV10. The steepest slope of a uniform reversal's energy against its polarisation, on the route where it's least, against the coercive fields along c of (111) HfO2 films with Ce, Y or Zr: 7.7 times as large on 5 values (mark 50%). This missed our marks. Films switch by nuclei and moving walls."], "members": [{"member": "n = 0 (Hf30Sc2O63)", "r²SCAN+rVV10": 66.5, "r²SCAN": 67.4, "PBEsol": 62.4, "LDA": 59.3, "HSE06": 62.7}, {"member": "n = 1 (Hf30Sc2O62)", "note": "Its own record lists a doubt. In r²SCAN the band by the tetragonal structure settled on another way than in r²SCAN+rVV10, so its top (70.0 meV per formula unit) isn't counted as this route's barrier. In PBEsol the band by the tetragonal structure settled on another way than in r²SCAN+rVV10, so its top (67.4 meV per formula unit) isn't counted as this route's barrier.", "r²SCAN+rVV10": 71.1, "LDA": 65.6, "HSE06": 65.9}, {"member": "n = 2 (Hf30Sc2O61)", "r²SCAN+rVV10": 64.5, "r²SCAN": 64.9, "PBEsol": 62.2, "LDA": 60.2, "HSE06": 60.4}], "agreement": {"margin": 2.0, "all methods": {"on_each_member's_sign": {"agree": 3, "disagree": 0}, "on_each_pair's_order": {"agree": 2, "disagree": 0, "too_close_to_tell": 1}}, "LDA against r²SCAN+rVV10": {"on_each_member's_sign": {"agree": 3, "disagree": 0}, "on_each_pair's_order": {"agree": 2, "disagree": 0, "too_close_to_tell": 1}, "mean_difference": -5.67, "mean_absolute_difference_as_percent_of_the_mean_size": 8.4, "mean_absolute_difference_in_changes_between_members_as_percent_of_their_mean_size": 43.9}, "HSE06 against r²SCAN+rVV10": {"on_each_member's_sign": {"agree": 3, "disagree": 0}, "on_each_pair's_order": {"agree": 2, "disagree": 0, "too_close_to_tell": 1}, "mean_difference": -4.37, "mean_absolute_difference_as_percent_of_the_mean_size": 6.5, "mean_absolute_difference_in_changes_between_members_as_percent_of_their_mean_size": 21.2}, "r²SCAN against r²SCAN+rVV10": {"on_each_member's_sign": {"agree": 2, "disagree": 0}, "on_each_pair's_order": {"agree": 0, "disagree": 0, "too_close_to_tell": 1}, "mean_difference": 0.65, "mean_absolute_difference_as_percent_of_the_mean_size": 1.0, "mean_absolute_difference_in_changes_between_members_as_percent_of_their_mean_size": null}, "PBEsol against r²SCAN+rVV10": {"on_each_member's_sign": {"agree": 2, "disagree": 0}, "on_each_pair's_order": {"agree": 0, "disagree": 0, "too_close_to_tell": 1}, "mean_difference": -3.2, "mean_absolute_difference_as_percent_of_the_mean_size": 4.9, "mean_absolute_difference_in_changes_between_members_as_percent_of_their_mean_size": null}}}, {"quantity": "the barrier to uniform reversal across the cation planes, in meV per formula unit", "methods_and_checks": ["DFT, from structures that the learned potential PET-MAD proposed. Each semilocal functional has its own relaxations, and any other method is a single point on those of r²SCAN+rVV10. A barrier is its top over the starting state, so it leaves out the larger climb from any lower structure on the way. Barriers have no measured values. The nearest checks against measurements follow, for r²SCAN+rVV10. The steepest slope of a uniform reversal's energy against its polarisation, on the route where it's least, against the coercive fields along c of (111) HfO2 films with Ce, Y or Zr: 7.7 times as large on 5 values (mark 50%). This missed our marks. Films switch by nuclei and moving walls."], "members": [{"member": "n = 0 (Hf30Sc2O63)", "r²SCAN+rVV10": 166.3, "r²SCAN": 177.5, "PBEsol": 166.0, "LDA": 162.6, "HSE06": 193.8}, {"member": "n = 1 (Hf30Sc2O62)", "r²SCAN+rVV10": 166.4, "r²SCAN": 179.1, "PBEsol": 164.9, "LDA": 160.3, "HSE06": 196.7}, {"member": "n = 2 (Hf30Sc2O61)", "r²SCAN+rVV10": 163.8, "r²SCAN": 178.6, "PBEsol": 161.4, "LDA": 154.0, "HSE06": 196.0}], "agreement": {"margin": 2.0, "all methods": {"on_each_member's_sign": {"agree": 3, "disagree": 0}, "on_each_pair's_order": {"agree": 0, "disagree": 2, "too_close_to_tell": 1}}, "r²SCAN against r²SCAN+rVV10": {"on_each_member's_sign": {"agree": 3, "disagree": 0}, "on_each_pair's_order": {"agree": 0, "disagree": 0, "too_close_to_tell": 3}, "mean_difference": 12.9, "mean_absolute_difference_as_percent_of_the_mean_size": 7.8, "mean_absolute_difference_in_changes_between_members_as_percent_of_their_mean_size": null}, "PBEsol against r²SCAN+rVV10": {"on_each_member's_sign": {"agree": 3, "disagree": 0}, "on_each_pair's_order": {"agree": 2, "disagree": 0, "too_close_to_tell": 1}, "mean_difference": -1.4, "mean_absolute_difference_as_percent_of_the_mean_size": 0.8, "mean_absolute_difference_in_changes_between_members_as_percent_of_their_mean_size": null}, "LDA against r²SCAN+rVV10": {"on_each_member's_sign": {"agree": 3, "disagree": 0}, "on_each_pair's_order": {"agree": 2, "disagree": 0, "too_close_to_tell": 1}, "mean_difference": -6.53, "mean_absolute_difference_as_percent_of_the_mean_size": 3.9, "mean_absolute_difference_in_changes_between_members_as_percent_of_their_mean_size": null}, "HSE06 against r²SCAN+rVV10": {"on_each_member's_sign": {"agree": 3, "disagree": 0}, "on_each_pair's_order": {"agree": 0, "disagree": 1, "too_close_to_tell": 2}, "mean_difference": 30.0, "mean_absolute_difference_as_percent_of_the_mean_size": 18.1, "mean_absolute_difference_in_changes_between_members_as_percent_of_their_mean_size": null}}}, {"quantity": "the barrier on the lowest free path found, in meV per formula unit", "methods_and_checks": ["DFT, from structures that the learned potential PET-MAD proposed. Each semilocal functional has its own relaxations, and any other method is a single point on those of r²SCAN+rVV10. A barrier is its top over the starting state, so it leaves out the larger climb from any lower structure on the way. On a free path the rows of atoms needn't reverse in step, so its barrier depends on the cell's size. The main method is r²SCAN+rVV10. The other methods have only the saddle that is highest in the main one. Barriers have no measured values. The nearest checks against measurements follow, for r²SCAN+rVV10. The steepest slope of a uniform reversal's energy against its polarisation, on the route where it's least, against the coercive fields along c of (111) HfO2 films with Ce, Y or Zr: 7.7 times as large on 5 values (mark 50%). This missed our marks. Films switch by nuclei and moving walls."], "members": [{"member": "n = 0 (Hf30Sc2O63)", "r²SCAN+rVV10": 53.4, "r²SCAN": 57.9, "PBEsol": 52.1, "LDA": 50.9, "HSE06": 63.3}, {"member": "n = 1 (Hf30Sc2O62)", "note": "Its own record lists a doubt. ", "r²SCAN+rVV10": 52.0, "r²SCAN": 56.8, "PBEsol": 50.5, "LDA": 49.1, "HSE06": 62.1}, {"member": "n = 2 (Hf30Sc2O61)", "note": "No value, for a reason that its own record gives."}], "agreement": {"margin": 2.0, "all methods": {"on_each_member's_sign": {"agree": 2, "disagree": 0}, "on_each_pair's_order": {"agree": 0, "disagree": 0, "too_close_to_tell": 1}}, "r²SCAN against r²SCAN+rVV10": {"on_each_member's_sign": {"agree": 2, "disagree": 0}, "on_each_pair's_order": {"agree": 0, "disagree": 0, "too_close_to_tell": 1}, "mean_difference": 4.65, "mean_absolute_difference_as_percent_of_the_mean_size": 8.8, "mean_absolute_difference_in_changes_between_members_as_percent_of_their_mean_size": null}, "PBEsol against r²SCAN+rVV10": {"on_each_member's_sign": {"agree": 2, "disagree": 0}, "on_each_pair's_order": {"agree": 0, "disagree": 0, "too_close_to_tell": 1}, "mean_difference": -1.4, "mean_absolute_difference_as_percent_of_the_mean_size": 2.7, "mean_absolute_difference_in_changes_between_members_as_percent_of_their_mean_size": null}, "LDA against r²SCAN+rVV10": {"on_each_member's_sign": {"agree": 2, "disagree": 0}, "on_each_pair's_order": {"agree": 0, "disagree": 0, "too_close_to_tell": 1}, "mean_difference": -2.7, "mean_absolute_difference_as_percent_of_the_mean_size": 5.1, "mean_absolute_difference_in_changes_between_members_as_percent_of_their_mean_size": null}, "HSE06 against r²SCAN+rVV10": {"on_each_member's_sign": {"agree": 2, "disagree": 0}, "on_each_pair's_order": {"agree": 0, "disagree": 0, "too_close_to_tell": 1}, "mean_difference": 10.0, "mean_absolute_difference_as_percent_of_the_mean_size": 19.0, "mean_absolute_difference_in_changes_between_members_as_percent_of_their_mean_size": null}}}, {"quantity": "the polarisation that reverses by the tetragonal structure, in μC/cm²", "methods_and_checks": ["DFT, from structures that the learned potential PET-MAD proposed. Each semilocal functional has its own relaxations, and any other method is a single point on those of r²SCAN+rVV10. The nearest checks against measurements follow, for r²SCAN+rVV10. The polarisation by the tetragonal route, against spontaneous ones inferred from Y-doped HfO2 films: 12% off on 3 values (mark 20%). This met our marks. That polarisation, against √3 times the remanent one of (111) HfO2 films with Ce, Y or Zr: 2.1 times as large on 5 values (mark 20%); the changes are 46% off; 2 of 2 go the right way. This missed our marks. A remanent value counts only the part of a film that is polar and switches."], "members": [{"member": "n = 0 (Hf30Sc2O63)", "r²SCAN+rVV10": 50.3, "r²SCAN": 48.7, "PBEsol": 50.7, "LDA": 53.0}, {"member": "n = 1 (Hf30Sc2O62)", "r²SCAN+rVV10": 50.4, "r²SCAN": 48.7, "PBEsol": 50.9, "LDA": 53.2}, {"member": "n = 2 (Hf30Sc2O61)", "r²SCAN+rVV10": 49.9, "r²SCAN": 48.1, "PBEsol": 50.6, "LDA": 53.0}], "agreement": {"margin": 0.3, "all methods": {"on_each_member's_sign": {"agree": 3, "disagree": 0}, "on_each_pair's_order": {"agree": 0, "disagree": 0, "too_close_to_tell": 3}}, "r²SCAN against r²SCAN+rVV10": {"on_each_member's_sign": {"agree": 3, "disagree": 0}, "on_each_pair's_order": {"agree": 2, "disagree": 0, "too_close_to_tell": 1}, "mean_difference": -1.7, "mean_absolute_difference_as_percent_of_the_mean_size": 3.4, "mean_absolute_difference_in_changes_between_members_as_percent_of_their_mean_size": 40.0}, "PBEsol against r²SCAN+rVV10": {"on_each_member's_sign": {"agree": 3, "disagree": 0}, "on_each_pair's_order": {"agree": 0, "disagree": 0, "too_close_to_tell": 3}, "mean_difference": 0.533, "mean_absolute_difference_as_percent_of_the_mean_size": 1.1, "mean_absolute_difference_in_changes_between_members_as_percent_of_their_mean_size": 60.0}, "LDA against r²SCAN+rVV10": {"on_each_member's_sign": {"agree": 3, "disagree": 0}, "on_each_pair's_order": {"agree": 0, "disagree": 0, "too_close_to_tell": 3}, "mean_difference": 2.87, "mean_absolute_difference_as_percent_of_the_mean_size": 5.7, "mean_absolute_difference_in_changes_between_members_as_percent_of_their_mean_size": 80.0}}}, {"quantity": "the polarisation that reverses across the cation planes, in μC/cm²", "methods_and_checks": ["DFT, from structures that the learned potential PET-MAD proposed. Each semilocal functional has its own relaxations, and any other method is a single point on those of r²SCAN+rVV10. The nearest checks against measurements follow, for r²SCAN+rVV10. The polarisation by the tetragonal route, against spontaneous ones inferred from Y-doped HfO2 films: 12% off on 3 values (mark 20%). This met our marks. That polarisation, against √3 times the remanent one of (111) HfO2 films with Ce, Y or Zr: 2.1 times as large on 5 values (mark 20%); the changes are 46% off; 2 of 2 go the right way. This missed our marks. A remanent value counts only the part of a film that is polar and switches."], "members": [{"member": "n = 0 (Hf30Sc2O63)", "r²SCAN+rVV10": 67.5, "r²SCAN": 68.5, "PBEsol": 67.2, "LDA": 67.0}, {"member": "n = 1 (Hf30Sc2O62)", "r²SCAN+rVV10": 67.4, "r²SCAN": 68.6, "PBEsol": 67.1, "LDA": 66.9}, {"member": "n = 2 (Hf30Sc2O61)", "r²SCAN+rVV10": 67.3, "r²SCAN": 68.6, "PBEsol": 66.9, "LDA": 66.5}], "agreement": {"margin": 0.3, "all methods": {"on_each_member's_sign": {"agree": 3, "disagree": 0}, "on_each_pair's_order": {"agree": 0, "disagree": 0, "too_close_to_tell": 3}}, "r²SCAN against r²SCAN+rVV10": {"on_each_member's_sign": {"agree": 3, "disagree": 0}, "on_each_pair's_order": {"agree": 0, "disagree": 0, "too_close_to_tell": 3}, "mean_difference": 1.17, "mean_absolute_difference_as_percent_of_the_mean_size": 1.7, "mean_absolute_difference_in_changes_between_members_as_percent_of_their_mean_size": null}, "PBEsol against r²SCAN+rVV10": {"on_each_member's_sign": {"agree": 3, "disagree": 0}, "on_each_pair's_order": {"agree": 0, "disagree": 0, "too_close_to_tell": 3}, "mean_difference": -0.333, "mean_absolute_difference_as_percent_of_the_mean_size": 0.5, "mean_absolute_difference_in_changes_between_members_as_percent_of_their_mean_size": null}, "LDA against r²SCAN+rVV10": {"on_each_member's_sign": {"agree": 3, "disagree": 0}, "on_each_pair's_order": {"agree": 0, "disagree": 0, "too_close_to_tell": 3}, "mean_difference": -0.6, "mean_absolute_difference_as_percent_of_the_mean_size": 0.9, "mean_absolute_difference_in_changes_between_members_as_percent_of_their_mean_size": null}}}]}